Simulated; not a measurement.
{"subject": "Segregation of N as an interstitial to the coincidence interface of Al-terminated θ-CuAl2(001) with Ti(0001)", "series": ["Guests as interstitials at the coincidence interface of Al-terminated θ-CuAl2(001) with Ti(0001), in which the guest changes", "N as an interstitial at the interfaces of CuAl2 (θ phase), in which the other material or the faces that meet changes"], "method": "Plane-wave PAW r²SCAN, at a cutoff of 510 eV, with no spin–orbit coupling, zero-point energy or entropy. The periodic cell has 150 sites and one guest for every 1.08 nm² of the interface, 8.5 Å from its images. Its size is fixed, and its second interface, whose atoms are held, is 12.4 Å away across the CuAl2. The learned potential PET-MAD proposed forms at the interface from 66 starts. r²SCAN relaxed 6 of those forms, mostly the likeliest to be lowest. The perfect crystal, in a cell of 96 sites, was searched likewise. Throughout, the perfect crystal included, the guest is an added atom. It may prefer another sort of site, which isn't compared here. A guest beside a vacancy wasn't tried, and a large one may lie lower there. Nor was it tried on the sites of the Ti or inside that, where it may lie lower. Relaxations ran to 0.015 eV/Å, looser than the program's default, on 4 k-points with a Gaussian smearing of 0.25 eV. Each energy is a single point on 26 k-points, at a smearing of 0.15 eV, with a search for lower electronic states, extrapolated to no smearing. In those the program solves a few k-points and interpolates to the rest, which isn't its default, and the search's trials take a coarser mesh. The other cells' meshes are about as dense. The other methods are such single points on r²SCAN's lowest structures, scaled to their own volume of CuAl2: PBEsol (480 eV, lengths × 1.0011) and RPBE (480 eV, lengths × 1.0199). Neighbours are an element's atoms up to 1.25 times as far as its nearest. A Bader charge is left out where the program warned that the basins are ill-defined. A segregation energy is a form's energy less that of the guest's lowest form in the perfect crystal, so a negative one means that the interface binds it. Whether the guest would dissolve or precipitate isn't tested.", "known_errors": "In our tests on 6 cases at interfaces, twice the area moved the lowest segregation energy by 0.04 eV on average (8% of the mean size, and at most 0.11 eV), and the change in the work of separation by 0.07 eV on average (8% of the mean size, and at most 0.18 eV). Harder searches on other potentials found a form over 0.05 eV lower, in the bulk or at the interface, in none of 20 random cases, and on the faces in 4 of 20. None of those tests had a compound wire or SiO2. An added guest in a conducting compound has many forms. ", "lab_check": "Too few measurements could be compared to pass or fail our segregation energies at interfaces. Against the only one, a loosely measured enthalpy at Al's interface with Al₂O₃, r²SCAN bound the guest too weakly, by 57% of the measured size.", "clean_interface": {"method": "r²SCAN", "surface_cells_of_wire_and_partner": [3, 15], "angle_between_their_shortest_lattice_vectors_deg": 15.0, "wire_strain_percent": 0, "partner_principal_strains_percent": [0.1, -3.6], "wire_thickness_A": 12.4, "partner_thickness_A": 9.3, "wire_atoms_in_a_full_layer": 18, "wire_atoms_added_at_the_interface": 0, "wires_outer_layers": [{"atoms": 18, "spacing_from_the_partners_first_layer_A": 2.48}], "pairs_across_the_interface": {"Al-Ti": {"shortest_A": 2.63, "within_3.37_A": {"pairs_per_nm2": 43.5, "mean_A": 2.87}}, "Cu-Ti": {"shortest_A": 2.8, "within_3.5_A": {"pairs_per_nm2": 5.6, "mean_A": 2.9}}}, "work_of_separation_J_m2": 3.29, "parted_face": "The faces keep the interface's own arrangement or number of atoms, so they aren't both perfect.", "work_of_adhesion_against_a_perfect_face_J_m2": 3.26, "work_of_parting_one_layer_within_the_wire_J_m2": 2.17, "partner": "Every layer of it has distorted, by 0.51 to 0.76 Å.", "doubts": ["Some of these results are doubtful; see the notes after them."], "found_by": "learned potentials' searches over translations and the number of the wire's formula units, with the lowest forms relaxed in r²SCAN. The orientation and termination were chosen, and the interface was kept sharp.", "notes_on_the_results": {"doubts": ["It has an electronic state 0.10 eV a cell below the one in which it was relaxed."]}}, "doubts": ["Some of these results are doubtful; see the notes after them."], "in_the_perfect_crystal": [{"form": "interstitial", "r²SCAN": {"nearest_site_of_the_clean_cell_A": 1.8, "guest_to_neighbours_A": {"Al": [1.89, 1.89, 1.89, 1.89]}, "guest_Voronoi_volume_A3": 10.2, "largest_move_of_the_host_A": 0.15}}], "at_the_interface": [{"form": "interstitial, 0.9 Å from the plane, towards the Ti", "such_places_per_nm2": 0.93, "r²SCAN": {"nearest_site_of_the_clean_cell_A": 1.88, "guest_to_neighbours_A": {"Al": [2.01], "Ti": [2.03, 2.05, 2.08, 2.09, 2.13]}, "guest_Voronoi_volume_A3": 9.0, "largest_move_of_the_host_A": 0.21, "segregation_energy_eV": -1.91}}, {"form": "interstitial, 1.1 Å from the plane, towards the Ti", "such_places_per_nm2": 0.93, "r²SCAN": {"nearest_site_of_the_clean_cell_A": 1.39, "guest_to_neighbours_A": {"Ti": [1.98, 2.02, 2.06, 2.08, 2.09], "Al": [2.48]}, "guest_Voronoi_volume_A3": 9.7, "largest_move_of_the_host_A": 0.68, "segregation_energy_eV": -1.57}}, {"form": "interstitial, 0.9 Å from the plane, towards the Ti", "such_places_per_nm2": 0.93, "r²SCAN": {"nearest_site_of_the_clean_cell_A": 1.38, "guest_to_neighbours_A": {"Ti": [1.98, 1.99, 2.03, 2.06, 2.19], "Al": [2.27]}, "guest_Voronoi_volume_A3": 9.3, "largest_move_of_the_host_A": 1.72, "segregation_energy_eV": -1.39}}, {"form": "interstitial, 0.9 Å from the plane, towards the Ti", "such_places_per_nm2": 0.93, "r²SCAN": {"nearest_site_of_the_clean_cell_A": 1.66, "guest_to_neighbours_A": {"Al": [2.0], "Ti": [2.04, 2.05, 2.06, 2.1, 2.18]}, "guest_Voronoi_volume_A3": 9.1, "largest_move_of_the_host_A": 0.4, "segregation_energy_eV": -1.35}}, {"form": "interstitial, 1.1 Å from the plane, towards the Ti", "such_places_per_nm2": 0.93, "r²SCAN": {"nearest_site_of_the_clean_cell_A": 1.78, "guest_to_neighbours_A": {"Ti": [1.96, 2.04, 2.12, 2.14, 2.22], "Al": [2.01]}, "guest_Voronoi_volume_A3": 9.3, "largest_move_of_the_host_A": 0.29, "guest_Bader_charge_e": -2.06, "segregation_energy_eV": -1.29}}, {"form": "interstitial, 0.8 Å from the plane, towards the Ti", "such_places_per_nm2": 0.93, "r²SCAN": {"nearest_site_of_the_clean_cell_A": 1.61, "guest_to_neighbours_A": {"Ti": [1.98, 2.06, 2.09, 2.14, 2.16], "Al": [2.1]}, "guest_Voronoi_volume_A3": 9.3, "largest_move_of_the_host_A": 0.63, "segregation_energy_eV": -1.16}}], "lowest_form": {"segregation_energy_eV": {"r²SCAN": -1.91, "PBEsol": -2.12, "RPBE": -1.81}, "agreement": "The methods agree on the sign. In r²SCAN, PBEsol and RPBE the interface binds the guest. They span 0.31 eV, or 15% of the largest."}, "cohesion": {"method": "The cell is parted between its two materials by 13 Å of vacuum, with a dipole correction, and relaxed. The change in the work of separation is the guest's energy on the faces less that in its lowest form at the interface (Rice and Wang's measure), so a positive one strengthens it and a negative one embrittles it. This is ideal brittle parting, with no plasticity, and it matters only as far as the guest gathers there. r²SCAN relaxed 6 of the potential's forms on the faces. The two materials stay joined at the cell's second interface.", "lab_check": "This sort missed its lab check, of the sign of a guest's effect on adhesion. With the guest in the lowest form that counted on either face, r²SCAN (in some cases r²SCAN+rVV10) had the right sign in 12 of 13 cases where it lowers a measured adhesion, and in 6 of 11 where it raises one (3 of 11 before we found values on oxides' faces unsound, and stopped counting them). With the guest kept on the wire's face those were 9 of 13 and 9 of 11. Most of the measurements are loose, and a bare face can be far more reactive than a real one.", "doubts": ["Some of these results are doubtful; see the notes after them."], "with_the_guest_on_the_face_of_the_wire": {"form": "added, 1.1 Å beyond the outermost plane of the face of CuAl2", "r²SCAN": {"guest_to_neighbours_A": {"Al": [1.83, 1.83, 1.88]}, "largest_move_of_the_host_A": 0.64, "guest_Bader_charge_e": -2.41, "change_in_work_function_eV": 0.23, "segregation_energy_eV": -0.13}, "change_in_work_of_separation_eV_per_guest": {"r²SCAN": 1.78, "PBEsol": 2.0, "RPBE": 1.61}, "at_this_coverage": {"r²SCAN": {"J_m2": 0.26, "percent_of_the_clean_work": 8.0}}, "agreement": "The methods agree on the sign. In r²SCAN, PBEsol and RPBE it raises the work of this parting, which isn't the easiest. They span 0.39 eV, or 19% of the largest."}, "with_the_guest_on_the_face_of_the_other_material": {"form": "added, in the outermost plane of the face of Ti", "r²SCAN": {"guest_to_neighbours_A": {"Ti": [1.98, 2.0, 2.01, 2.09, 2.25]}, "largest_move_of_the_host_A": 0.44, "change_in_work_function_eV": -0.13, "segregation_energy_eV": -2.29}, "change_in_work_of_separation_eV_per_guest": {"r²SCAN": -0.38, "PBEsol": -0.23, "RPBE": -0.22}, "at_this_coverage": {"r²SCAN": {"J_m2": -0.06, "percent_of_the_clean_work": -1.7}}, "agreement": "The methods agree on the sign. In r²SCAN, PBEsol and RPBE it lowers the work of separation of the interface. They span 0.16 eV, or 42% of the largest."}, "notes_on_the_results": {"doubts": ["In r²SCAN, PBEsol and RPBE, on the faces, the cell without the guest is magnetic, and the guest can change its moments.", "In r²SCAN, on the faces, the final single point has forces of up to 0.26 eV/Å, so the form may lie somewhat lower.", "The clean CuAl2 parts more easily within itself, so this isn't where the joint would break, and its own atoms may also gain by staying on the other face.", "So its faces are metastable, and the value of a guest that disturbs them is unsure by up to about 0.3 eV."]}}, "structure": {"about": "The lowest form at the interface, relaxed in r²SCAN, in Å, from the guest outwards. The interface is normal to z.", "cell": [[6.001, 6.001, 0.0], [-12.001, 6.001, 0.0], [-1.724, -0.366, 21.631]], "atoms": "N 0.00 0.00 0.00; Al -0.34 -0.16 -1.97; Ti 2.01 0.13 -0.19; Ti -0.58 1.95 -0.27; Ti 0.15 -1.97 0.64; Ti -2.03 -0.40 0.29; Ti 0.29 0.29 2.09; Al -2.72 1.05 -1.93; Al 0.73 -2.79 -1.99; Cu 1.74 -0.64 -3.07; Al 2.20 1.79 -2.24; Ti -2.29 0.73 2.72; Al -2.68 -1.71 -1.92; Ti 1.86 3.20 0.36; Ti -1.98 -2.06 2.41; Ti 2.83 -0.86 2.33; Ti 2.72 -2.62 0.14; Ti -0.53 2.88 2.42; Cu -0.99 2.24 -3.14; Ti 2.47 1.77 2.73; Ti -3.38 2.27 0.38; Al 0.48 3.88 -1.90; Ti 1.42 -3.08 2.81; Al 3.86 -1.47 -2.04; Ti -0.07 -1.47 4.37; Ti 0.81 -4.54 0.14; Ti -0.82 4.58 0.39; Al -0.26 -1.67 -4.39; Ti -4.76 0.16 -0.35; Al 0.85 1.37 -4.55; Al -2.32 3.88 -1.77; Ti 4.33 2.20 -0.41; Ti 4.83 -0.60 0.41; Ti -0.42 1.20 4.76; Al -2.16 0.23 -4.46; Cu -1.38 -3.61 -3.13; Ti -4.40 -0.87 2.29; Ti 2.09 0.02 4.93; Cu -4.37 -0.40 -3.19; Ti -3.00 4.05 2.32; Ti -2.66 -1.16 4.91; Al 2.70 -4.66 -1.89; Al 2.68 -2.67 -4.31; Al 3.76 0.33 -4.33; Ti 5.12 1.46 2.28; Ti 4.11 -3.29 2.43; Ti 1.15 3.36 4.65; Cu 1.75 -0.67 -5.57; Al -4.81 2.77 -2.17; Ti -3.71 2.18 4.33; Ti -5.47 1.60 2.19; Al 5.76 0.33 -2.06; Cu -1.24 2.33 -5.55; Al 2.66 3.41 -4.45; Al -0.38 4.46 -4.43; Ti -1.64 -3.68 4.87; Ti 3.19 -2.40 4.92; Al -3.21 3.29 -4.36; Ti -1.55 3.61 4.98; Ti 5.40 -3.31 -0.22; Al 0.77 -4.59 -4.38; Ti 4.75 -0.35 4.47; Cu 4.75 -3.59 -3.05; Al -0.32 0.26 -6.80; Ti 0.21 -0.21 6.89; Ti 0.85 -4.81 4.91; Ti 6.27 -1.78 2.47; Cu -4.32 -0.60 -5.59; Al -5.26 1.49 -4.52; Al -6.79 0.25 -2.06; Ti -5.13 0.03 4.92; Ti -2.47 0.77 6.66; Ti 1.12 -2.79 6.64; Al -2.24 -1.58 -6.78; Al 5.74 -1.61 -4.25; Al 0.75 -2.69 -6.78; Al 2.68 1.38 -6.77; Ti 2.31 1.96 6.84; Al 0.79 3.31 -6.78; Ti -6.99 -0.47 2.99; Al -3.33 1.43 -6.75; Cu 4.70 2.36 -5.57; Ti 7.58 -1.13 -0.24; Ti 3.48 -5.04 4.65; Al 3.77 -1.58 -6.75; Ti -1.63 -2.28 7.41; Ti -4.08 4.78 4.85; Ti -0.40 2.50 7.57; Cu 4.69 -3.59 -5.54; Ti 7.74 0.37 2.43; Cu 1.75 -0.69 -8.00; Ti 3.11 -0.95 7.56; Ti -8.22 0.70 0.64; Al -2.22 4.40 -6.73; Cu -1.25 2.35 -7.94; Ti -3.53 3.24 6.88; Ti -6.32 2.50 4.96; Ti -4.35 -1.33 7.08; Cu 7.83 -0.76 -3.02; Al 2.65 -4.56 -6.71; Al 5.70 0.32 -6.73; Ti 5.29 1.05 7.13; Ti 3.81 -3.82 7.15; Cu -4.32 -0.63 -7.96; Al -5.25 3.32 -6.71; Cu 0.59 -1.65 8.98; Ti 5.86 -1.68 6.93; Al 0.75 1.35 -9.10; Al -0.33 -1.59 -9.15; Al -1.41 -0.05 9.22; Al -6.38 0.34 -6.80; Al -8.28 0.40 -4.37; Al -2.28 0.33 -9.09; Ti -5.46 1.46 7.52; Al 1.23 0.77 9.35; Cu 7.74 -0.65 -5.48; Cu 4.74 2.34 -7.96; Cu -2.83 1.94 8.95; Al 3.81 0.29 -9.06; Cu 3.60 1.28 9.10; Cu 4.68 -3.58 -7.96; Ti -7.23 -0.43 6.77; Al 2.65 -2.73 -9.27; Al 1.78 -3.80 9.13; Al 2.68 3.36 -9.09; Al -3.33 3.20 -9.01; Al -0.36 4.39 -9.14; Al -2.30 4.30 9.11; Al -3.91 -2.66 9.37; Cu 1.76 -0.56 -10.42; Al -4.22 0.19 9.80; Al -5.32 1.39 -9.15; Cu -1.32 2.34 -10.34; Al -0.95 -3.14 10.18; Al -0.65 2.60 10.37; Al 2.72 -1.37 10.31; Cu -5.97 -1.19 8.97; Al 5.48 -0.30 9.36; Cu 4.67 -2.71 9.47; Al 5.80 -1.67 -9.13; Ti 8.06 -0.06 7.50; Cu 7.72 -0.63 -7.88; Al -4.82 3.45 9.47; Cu -4.36 -0.59 -10.34; Al 3.74 -5.63 -9.00; Cu 4.61 2.37 -10.34; Al 6.74 1.27 -9.35; Cu 4.80 -3.60 -10.42; Al -7.49 0.79 9.52; Cu 7.90 -0.89 -10.24; Cu 8.06 -0.11 10.18"}, "notes_on_the_results": {"doubts": ["In r²SCAN, at the interface, the cell without the guest is magnetic, which may be an artefact."]}, "run_times": ["relaxations with the learned potential PET-MAD, which propose the guest's sites, 4 runs (96 to 150 atoms): 116 to 384 s each on 16 vCPUs (AMD EPYC, Intel Xeon).", "r²SCAN relaxation, 14 runs (96 to 151 atoms): 94 to 1,280 s each on 8 vCPUs (AMD EPYC, Intel Xeon).", "r²SCAN single point, with a search for lower electronic states, in the DFT code, 2 runs (96 to 97 atoms): 359 to 443 s each on 8 vCPUs (AMD EPYC).", "PBEsol stresses of the perfect crystal, for its lattice, in the DFT code (6 atoms): 51 s on 16 vCPUs (AMD EPYC).", "PBEsol single point, with a search for lower electronic states, in the DFT code, 2 runs (96 to 97 atoms): 176 to 186 s each on 8 vCPUs (AMD EPYC, Intel Xeon).", "RPBE stresses of the perfect crystal, for its lattice, in the DFT code (6 atoms): 49 s on 16 vCPUs (AMD EPYC).", "RPBE single point, with a search for lower electronic states, in the DFT code, 2 runs (96 to 97 atoms): 215 to 235 s each on 8 vCPUs (AMD EPYC).", "r²SCAN single point, with a search for lower electronic states, in the DFT code, in which at least one calculation stopped for want of memory (150 atoms): 3,117 s on 16 vCPUs (AMD EPYC).", "r²SCAN single point, with a search for lower electronic states, in the DFT code, 2 runs (150 atoms): 126 to 204 s each on one H200.", "r²SCAN single point, with a search for lower electronic states, in the DFT code, 12 runs (150 to 151 atoms): 54 to 486 s each on one H100.", "PBEsol single point, with a search for lower electronic states, in the DFT code, 2 runs (151 atoms): 31 to 46 s each on one H100.", "PBEsol single point, with a search for lower electronic states, in the DFT code (150 atoms): 24 s on one H200.", "RPBE single point, with a search for lower electronic states, in the DFT code (151 atoms): 62 s on one H100.", "RPBE single point, with a search for lower electronic states, in the DFT code (150 atoms): 46 s on one H200.", "r²SCAN relaxation (150 atoms): 39 s on one H200.", "r²SCAN relaxation, 10 runs (150 to 151 atoms): 1,378 to 6,445 s each on 16 vCPUs (AMD EPYC, AMD EPYC 9755, Intel Xeon, Intel Xeon 6975P-C).", "r²SCAN relaxation, 3 runs (150 to 151 atoms): 40 to 112 s each on one H100.", "PBEsol single point, with a search for lower electronic states, in the DFT code, 4 runs (150 to 151 atoms): 830 to 7,640 s each on 32 vCPUs (Intel Xeon).", "RPBE single point, with a search for lower electronic states, in the DFT code, 5 runs (150 to 151 atoms): 822 to 3,416 s each on 32 vCPUs (AMD EPYC, Intel Xeon)."]}